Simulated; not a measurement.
{"formula": "Sc2CoGa8", "space_group": "P4/mmm", "property": "plasma frequency and Fermi velocity", "method": {"name": "r²SCAN", "program": "The DFT code and BoltzTraP2 26.3.1", "known_error": "In our tests on 28 metals, its plasma frequencies missed the measured ones by 13% in the median and were mostly too high, most of all in the magnets Fe and FeSn, at 1.7 and 2.6 times the measured."}, "notes": ["BoltzTraP2 interpolated the bands from 765 irreducible k-points. The sums over the Fermi surface are at 300 K, without spin–orbit coupling. The plasma frequency is Drude's, unscreened. All electrons are taken to have one mean free path λ, which isn't calculated. Correlations that make electrons heavier are left out."], "values": {"plasma_frequency_eV": 4.92, "rms_fermi_velocity_1e5_m_per_s": 7.06, "resistivity_times_mean_free_path_1e-16_ohm_m2": 15.0, "lowest_plasma_frequency_eV": 3.55, "highest_plasma_frequency_eV": 5.48, "resistivity_times_mean_free_path_along_best_axis_1e-16_ohm_m2": 12.5, "resistivity_times_mean_free_path_along_worst_axis_1e-16_ohm_m2": 25.5}, "structure": {"cell": {"a": 4.086, "c": 10.644}, "sites": [["Sc", "2g", 0, 0, 0.3089], ["Co", "1a", 0, 0, 0], ["Ga", "2e", 0, 0.5, 0.5], ["Ga", "2h", 0.5, 0.5, 0.3054], ["Ga", "4i", 0, 0.5, 0.1214]], "relaxed_in": "r²SCAN", "starting_structure": "a calculated one from the Materials Project"}, "ground_state": {"method": "r²SCAN", "program": "dft", "energy_above_hull_meV_per_atom": 0, "magnetic_order": "none"}, "notes_on_the_results": {"notes": ["The plasma frequency is 5.48 eV in the ab plane and 3.55 along c, with a root mean square of 4.92. On their own k-mesh, these sums have 0.30 states per eV and atom at the Fermi level.", "The resistivity times λ is 12.5 × 10⁻¹⁶ Ω m² in the ab plane and 25.5 along c, with a harmonic mean of 15.0."]}, "run_times": {"this_property": ["r²SCAN single point with band energies (11 atoms, 256 k-points, bands at 50 k-points): 16 s on 4 vCPUs (AMD EPYC).", "r²SCAN single point with band energies, 6 runs (11 atoms, 256 k-points): from 10 s (bands at 126 k-points) to 19 s (bands at 765 k-points) on 16 vCPUs (AMD EPYC), summing to 93 s.", "BoltzTraP2, band interpolation and Boltzmann transport, 4 runs (11 atoms, 6 bands): from 6 s (126 irreducible k-points) to 9 s (765 irreducible k-points) on 4 vCPUs, summing to 30 s.", "Together these used 28 vCPU-minutes."]}}